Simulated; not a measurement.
{"formula": "HfFe6Ge6", "space_group": "Immm", "property": "electric field gradients and quadrupole couplings", "method": {"name": "r²SCAN", "program": "dft", "known_error": "In our tests on 74 crystals, none a known magnet or with a U, 83 quadrupole couplings lay typically 10% from the measured ones, but small ones can be far off, and in four salts with nearly degenerate d orbitals Fe's Mössbauer splittings were mostly 1.6 to 3 times too large."}, "notes": ["The gradients are for atoms at rest. Vzz is the tensor's principal value of largest size. A coupling is the size of eQVzz/h, for the isotope's tabulated quadrupole moment Q (Stone, IAEA, INDC(NDS)-0833, 2021). A site's number counts its element's sites in the structure's order.", "Spin–orbit coupling is left out, which can move the gradients at and beside Hf. In our tests it moved some heavy elements' by next to nothing, and Bi's in Bi₂Se₃ by over half.", "The gradients are those of the magnetic state, whose order, uneven filling of the orbitals or slight distortion can give a site a gradient or an asymmetry that the structure's symmetry forbids. Where it makes a site's atoms differ, the largest is given. An NQR line leaves out the hyperfine field of that order, which would split it.", "The remaining notes are on the crystal's structure and ground state.", "r²SCAN puts the magnetic metals Cr, Fe and Co too low in energy beside many of their compounds, so one that has been made can seem unstable, most of all where that element is among its competing phases.", "r²SCAN can give a metal moments that are too large, or that the real one lacks, and can choose the wrong order."], "caution": "Some of these results are doubtful; see the notes after them.", "values": {"sites": {"Hf": {"Vzz_1e21_V_per_m2": -8.7, "asymmetry": 0.16, "isotope": "177Hf", "quadrupole_coupling_size_MHz": 709, "highest_NQR_line_MHz": 152}, "Fe1": {"Vzz_1e21_V_per_m2": -3.37, "asymmetry": 0.58}, "Fe2": {"Vzz_1e21_V_per_m2": -2.95, "asymmetry": 0.89}, "Ge1": {"Vzz_1e21_V_per_m2": -6.73, "asymmetry": 0.01, "Vzz_axis": "along b (along its bonds to Ge and Hf)", "isotope": "73Ge", "quadrupole_coupling_size_MHz": 31.9, "highest_NQR_line_MHz": 5.32}, "Ge2": {"Vzz_1e21_V_per_m2": -14.3, "asymmetry": 0.72, "Vzz_axis": "along b", "isotope": "73Ge", "quadrupole_coupling_size_MHz": 67.8, "highest_NQR_line_MHz": 10.8}, "Ge3": {"Vzz_1e21_V_per_m2": -11.1, "asymmetry": 0.7, "Vzz_axis": "along b", "isotope": "73Ge", "quadrupole_coupling_size_MHz": 52.8, "highest_NQR_line_MHz": 8.44}}}, "structure": {"cell": {"a": 5.071, "b": 8.08, "c": 8.775}, "sites": [["Hf", "2a", 0, 0, 0], ["Fe", "4h", 0, 0.2456, 0.5], ["Fe", "8k", 0.25, 0.25, 0.25], ["Ge", "4g", 0, 0.3411, 0], ["Ge", "4i", 0, 0, 0.3299], ["Ge", "4j", 0.5, 0, 0.1614]], "relaxed_in": "r²SCAN", "starting_structure": "a calculated one from the Alexandria database"}, "ground_state": {"method": "r²SCAN", "program": "dft", "energy_above_hull_meV_per_atom": 17, "magnetic_order": "antiferromagnetic"}, "notes_on_the_results": {"notes": ["By Löwdin's projections, Ge1's p orbital along the axis of Vzz holds 1.02 electrons, and the two across it 1.01 each on average; Ge2's p orbital along the axis of Vzz holds 1.19 electrons, and the two across it 0.91 each on average; Ge3's p orbital along the axis of Vzz holds 1.19 electrons, and the two across it 0.96 each on average. These counts move charge from anions to cations, so they compare only between sites with like neighbours, and to about 0.03 electron. In our tests such counts followed large changes of a gradient, but not always those of about 10%.", "At Hf, Fe1 and Fe2, a coarser mesh of k-points may change the gradient by up to a quarter, or by 0.04 × 10²¹ V/m² where it is small.", "Where the asymmetry is near 1, Vzz's sign and axis say little.", "The remaining notes are on the crystal's structure and ground state.", "The crystal lies 17 meV per atom above another structure of this formula, a measured one (COD 1008889) in space group P6/mmm."]}, "run_times": {"this_property": ["r²SCAN single point with electric field gradients, 2 runs (26 atoms, spin-polarised): 44 s (144 k-points) and 1.9 min (300 k-points) on 16 vCPUs.", "r²SCAN single point (26 atoms, 270 k-points, spin-polarised): 2.3 min on 16 vCPUs (Intel Xeon).", "Together these used 78 vCPU-minutes."]}}